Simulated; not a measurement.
{"formula": "Cu2Co3Mn3O16", "space_group": "Cm", "property": "orbital make-up of the electronic states", "method": {"name": "r²SCAN+U (U = 3 eV on Cu, 2.3 eV on Co and 1.7 eV on Mn), with Löwdin's projections of the states", "program": "our DFT code", "known_error": "In our tests on eleven compounds of Cr to Ni, VASP's U, which acts on other orbitals than our DFT code's, gave the d states 1 to 9 points more of the valence edge, in one made the lowest empty state another band's, and moved the d states' centre up by up to 0.4 eV and the anion's p down by up to 0.6 in the five where those were compared, while another choice of orbitals often changes a share by 10 to 60% of itself."}, "notes": ["Our DFT code projects the states on free atoms' orbitals, made orthogonal by Löwdin's method, and our own script averages over energy, so counts and shares are approximate.", "A shell's centre is the mean energy of the middle 80% of its filled states, over all its element's atoms, and its marks are the means around their 10% and 90% points. Its count includes its share of the bonds, so a formally empty shell has one too.", "What a shell has below the lowest energy that is counted, as in the 2s bands of N, O and F, is left out, so its count can be short.", "Energies are from the valence-band top, and states are counted down to −12 eV. A shell may have gaps between its marks, so its centre is a mean and needn't be a level. Weight in a distant band can pull a mark far out, and the centre too.", "The U lowers the filled states of the shell that it acts on and raises the empty ones, so these figures depend on its size.", "The shares of the highest filled and the lowest empty state are means over any states that are degenerate with them. Those within 0.3 eV can differ, since a flatter band nearby can outweigh that state.", "The rest of the states lies in shells that aren't named, such as most elements' outer s, or in no orbital, as between the atoms. Most metals' empty p shells aren't projected on, so their neighbours' counts and shares take in part of that weight.", "The remaining notes are on the crystal's structure and ground state.", "In our tests on ten oxides and oxychlorides of divalent Cu, the gap in r²SCAN with a U missed measured ones by 0.4 eV on average, and was from 1.0 too narrow to 0.4 too wide.", "r²SCAN+U can choose the wrong magnetic order, or give one to a crystal that really has none.", "Where Cu is beyond divalent, the gap and the moments can be false: r²SCAN with a U gave both to LaCuO₃, whose films are paramagnetic metals (Wang et al., arXiv:2504.07369, 2025)."], "caution": "The crystal's structure or ground state is in some doubt; see the notes after the results.", "values": {"filled_shells": {"Cu 3d": {"electrons_per_atom": 9.0, "centre_eV": -4.37, "lower_mark_eV": -6.2, "upper_mark_eV": -2.0}, "Co 3d": {"electrons_per_atom": 6.9, "centre_eV": -3.34, "lower_mark_eV": -5.9, "upper_mark_eV": -0.8}, "Mn 3d": {"electrons_per_atom": 4.8, "centre_eV": -3.84, "lower_mark_eV": -6.1, "upper_mark_eV": -1.2}, "O 2p": {"electrons_per_atom": 4.8, "centre_eV": -3.0, "lower_mark_eV": -5.8, "upper_mark_eV": -0.6}}, "shares_within_0.3_eV_of_the_valence_band_top_percent": {"O 2p": 78, "Co 3d": 10, "Mn 3d": 6, "Cu 3d": 4, "the rest": 2}, "shares_within_0.3_eV_of_the_conduction_band_bottom_percent": {"O 2p": 77, "Co 3d": 14, "Cu 3d": 5, "Mn 3d": 3, "the rest": 2}, "shares_of_the_highest_filled_state_percent": {"O 2p": 83, "Mn 3d": 8, "Co 3d": 5, "Cu 3d": 3, "the rest": 1}, "shares_of_the_lowest_empty_state_percent": {"O 2p": 74, "Co 3d": 20, "Mn 3d": 3, "Cu 3d": 2, "the rest": 2}}, "structure": {"cell": {"a": 9.749, "b": 5.607, "c": 8.873, "beta": 93.09}, "sites": [["Cu", "2a", 0, 0, 0], ["Cu", "2a", 0.3304, 0, 0.5026], ["Co", "2a", 0.4914, 0, 0.7796], ["Co", "4b", 0.0982, 0.2469, 0.2716], ["Mn", "2a", 0.8489, 0, 0.2737], ["Mn", "4b", 0.2398, 0.249, 0.7762], ["O", "2a", 0.0198, 0, 0.3813], ["O", "2a", 0.1552, 0, 0.1517], ["O", "2a", 0.1674, 0, 0.6549], ["O", "2a", 0.3279, 0, 0.886], ["O", "2a", 0.5216, 0, 0.3718], ["O", "2a", 0.6517, 0, 0.6673], ["O", "2a", 0.6769, 0, 0.1646], ["O", "2a", 0.8274, 0, 0.8799], ["O", "4b", 0.0786, 0.2593, 0.8809], ["O", "4b", 0.2599, 0.2535, 0.3808], ["O", "4b", 0.3954, 0.2166, 0.6502], ["O", "4b", 0.4354, 0.2731, 0.1532]], "relaxed_in": "r²SCAN+U (U = 3 eV on Cu, 2.3 eV on Co and 1.7 eV on Mn)", "starting_structure": "a calculated one from the Materials Project"}, "ground_state": {"method": "r²SCAN+U", "program": "our DFT code", "energy_above_hull_meV_per_atom": 207, "magnetic_order": "antiferromagnetic"}, "notes_on_the_results": {"notes": ["The remaining notes are on the crystal's structure and ground state.", "One compound that might be among its lowest competing phases, Cu₂Co₃MnO₈ (structure by analogy, space group P4_332, with 56 atoms in its primitive cell), went uncalculated, so the energy above the hull may be too low.", "The electrons with a U may settle in several states, and this is the lowest that a search found in this cell."]}, "run_times": {"this_property": ["Our DFT code, r²SCAN+U single point with density of states (48 atoms, 60 k-points, 420-point k-mesh for the density of states, spin-polarised): 19 min on 16 vCPUs (AMD EPYC)."]}}